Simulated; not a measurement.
{"formula": "CoAs", "space_group": "Pnma", "property": "surface energy and work function", "of": {"face": "(0 0 1)", "termination": "As, with Co at 0.70 Å beneath it as cut"}, "method": {"name": "r²SCAN on a slab", "program": "dft"}, "notes": ["The cut breaks 22.2 Co–As (2.30 to 2.47 Å) bonds per nm², for the two new faces together.", "The slab is bare and stoichiometric. A learned potential (PET-OMat) chose its cut and starting positions, from which r²SCAN relaxed it.", "The remaining notes are on the crystal's structure and ground state.", "r²SCAN puts the magnetic metals Cr, Fe and Co too low in energy beside many of their compounds, so one that has been made can seem unstable, most of all where that element is among its competing phases.", "r²SCAN can give a metal moments that are too large, or that the real one lacks, and can choose the wrong order."], "caution": "Some of these results are doubtful; see the notes after them.", "values": {"surface_energy_J_per_m2": null, "work_function_eV": null}, "structure": {"cell": {"a": 5.218, "b": 3.455, "c": 5.86}, "sites": [["Co", "4c", -0.0013, 0.25, 0.2054], ["As", "4c", 0.2034, 0.25, 0.5855]], "relaxed_in": "r²SCAN", "starting_structure": "a measured one from the Crystallography Open Database", "slab": {"atoms": 32, "thickness_A": 11.7, "surface_cell": {"a": 5.22, "b": 6.91, "gamma": 90.0}}}, "ground_state": {"method": "r²SCAN", "program": "dft", "energy_above_hull_meV_per_atom": 17, "magnetic_order": "ferromagnetic"}, "notes_on_the_results": {"notes": ["Those differ slightly, which adds to the error of any difference between the runs, and can by itself fail a check.", "The slab, or the cell that it's set against, may not have kept the crystal's state of spins and orbitals. So its figures are unreliable, and none is given as a value."], "on_the_method": {"known_error": "None applies, since it gives no value."}}, "run_times": {"this_property": ["The learned potential PET-OMat, first guess at the structure, which DFT may not use (8 atoms): 10 s on 4 vCPUs (AMD EPYC).", "The learned potential PET-OMat, screening and relaxations of candidate slabs, 3 runs (at most 96 atoms): from 37 s (1 face) to 2.5 min (13 faces) on 16 vCPUs (AMD EPYC), summing to 3.7 min.", "r²SCAN relaxation in a fixed cell, 2 runs (32 atoms, 42 k-points, spin-polarised, cell with vacuum, 4 steps): 15 to 16 min each on 16 vCPUs (AMD EPYC).", "r²SCAN relaxation in a fixed cell (32 atoms, 42 k-points, spin-polarised, cell with vacuum, 5 steps): 59 min on 32 vCPUs (AMD EPYC).", "r²SCAN single point, 6 runs (spin-polarised): from 30 s (8 atoms, 1,904 k-points) to 2.8 min (32 atoms, 88 k-points, cell with vacuum) on 16 vCPUs (AMD EPYC), summing to 8.2 min.", "r²SCAN relaxation in a fixed cell, with its SCF unconverged (32 atoms, 42 k-points, spin-polarised, cell with vacuum): 19 min on 16 vCPUs (AMD EPYC).", "r²SCAN relaxation in a fixed cell (24 atoms, 55 k-points, spin-polarised, cell with vacuum, 7 steps): 1.8 min on 16 vCPUs (AMD EPYC).", "Together these used 48 vCPU-hours.", "These runs were for 3 cuts of its faces together."]}}